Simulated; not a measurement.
{"formula": "Ag2Zn(CO3)2", "space_group": "R-3", "property": "orbital make-up of the electronic states", "method": {"name": "r²SCAN, with Löwdin's projections of the states", "program": "our DFT code", "known_error": "In our tests on 61 crystals, our DFT code and VASP agreed within 0.05 eV on a centre and 1 point on a share nine times in ten, but another choice of orbitals often changes a share by 10 to 60% of itself, and typically moves a centre by 0.1 eV, or by 0.3 for an early metal's d and 0.7 for a metal's p."}, "notes": ["Our DFT code projects the states on free atoms' orbitals, made orthogonal by Löwdin's method, and our own script averages over energy, so counts and shares are approximate.", "A shell's centre is the mean energy of the middle 80% of its filled states, over all its element's atoms, and its marks are the means around their 10% and 90% points. Its count includes its share of the bonds, so a formally empty shell has one too.", "What a shell has below the lowest energy that is counted, as in the 2s bands of N, O and F, is left out, so its count can be short.", "In our tests against measurement (in arXiv:1505.05245 and arXiv:2007.11150), r²SCAN put the d states of Zn and Cd 1.6 to 3.2 eV too high.", "Energies are from the valence-band top, and states are counted down to −12 eV, or −17 for Zn 3d. A shell may have gaps between its marks, so its centre is a mean and needn't be a level. Weight in a distant band can pull a mark far out, and the centre too.", "The shares of the highest filled and the lowest empty state are means over any states that are degenerate with them. Those within 0.3 eV can differ, since a flatter band nearby can outweigh that state.", "The remaining notes are on the crystal's structure and ground state.", "r²SCAN puts Cu's and Ag's filled d levels too high, so such a compound's gap is typically 0.8 to 1.5 eV too narrow, and can close."], "caution": "Some of these results are doubtful; see the notes after them.", "values": {"filled_shells": {"Ag 4d": {"electrons_per_atom": 9.9, "centre_eV": -1.65, "lower_mark_eV": -3.3, "upper_mark_eV": -0.4}, "Zn 3d": {"electrons_per_atom": 10.0, "centre_eV": -4.73, "lower_mark_eV": -6.1, "upper_mark_eV": -3.0}, "C 2p": {"electrons_per_atom": 1.4, "centre_eV": -6.89, "lower_mark_eV": -7.7, "upper_mark_eV": -4.2}, "O 2p": {"electrons_per_atom": 4.9, "centre_eV": -4.11, "lower_mark_eV": -8.2, "upper_mark_eV": -0.8}}, "shares_within_0.3_eV_of_the_valence_band_top_percent": {"O 2p": 51, "Ag 4d": 46, "Zn 3d": 1, "the rest": 2}, "shares_within_0.3_eV_of_the_conduction_band_bottom_percent": {"C 2p": 8, "O 2p": 5, "Ag 4d": 1, "the rest": 86}, "shares_of_the_highest_filled_state_percent": {"O 2p": 63, "Ag 4d": 33, "Zn 3d": 3, "the rest": 1}, "shares_of_the_lowest_empty_state_percent": {"C 2p": 7, "O 2p": 4, "Ag 4d": 1, "the rest": 89}}, "structure": {"cell": {"a": 4.954, "c": 17.21}, "sites": [["Ag", "6c", 0, 0, 0.1937], ["Zn", "3a", 0, 0, 0], ["C", "6c", 0, 0, 0.4036], ["O", "18f", 0.0585, 0.2842, 0.5949]], "relaxed_in": "r²SCAN", "starting_structure": "a calculated one, made by putting other elements into a structure from the Materials Project or the Crystallography Open Database and relaxing it with the learned potential PET-OMat"}, "ground_state": {"method": "r²SCAN", "program": "our DFT code", "energy_above_hull_meV_per_atom": 35, "magnetic_order": "none"}, "notes_on_the_results": {"notes": ["The rest of the states lies in shells that aren't named, such as most elements' outer s, or in no orbital, as between the atoms. At the conduction-band bottom it is so large that the named shells are a poor description. Most metals' empty p shells aren't projected on, so their neighbours' counts and shares take in part of that weight."]}, "run_times": {"this_property": ["Our DFT code, r²SCAN single point with density of states (11 atoms, 6×6×6 k-mesh, 13×13×13 k-mesh for the density of states): 15 s on 16 vCPUs (AMD EPYC)."]}}